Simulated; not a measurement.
{"material": "amorphous Sb₃₅Se₃₈Te₂₇", "nominal_atomic_percent": {"Sb": 35.0, "Se": 38.0, "Te": 27.0}, "how_its_cells_were_made": "A learned potential (a NEP) cooled 6 melts of about 101 atoms (starting temperature 1200 K) at 0.7 to 2.1 K/ps, under 0.3 GPa, and another, PET-MAD, annealed them. VASP, in r²SCAN+rVV10 without spin, then relaxed each glass's atoms and volume at 0 K. The melts were cooled under a load, which was chosen to bring six trial glasses near their measured densities. So fast a quench leaves more disorder than a real glass has, and the composition may really crystallise or unmix.", "remarks": ["Some of these results are doubtful; see the notes after them."], "cell": "Number 5 of 5. One cell's values scatter about the glass's.", "atoms_in_the_cell": {"Sb": 36, "Se": 39, "Te": 28}, "structure": {"method": "A learned potential's quench, last relaxed in r²SCAN+rVV10 by our DFT code.", "cubic_cell_side_angstrom": 14.858, "positions_angstrom": {"Sb": [[6.17, 7.83, 10.55], [9.46, 13.86, 2.19], [13.02, 9.16, 10.57], [1.19, 0.17, 4.01], [14.57, 1.36, 0.49], [10.55, 10.87, 13.16], [13.48, 4.92, 7.2], [6.0, 9.66, 14.02], [6.16, 11.67, 3.28], [5.93, 2.5, 2.34], [2.84, 9.61, 4.53], [13.72, 11.42, 6.61], [11.12, 9.28, 4.15], [8.96, 0.34, 8.44], [9.13, 12.26, 6.01], [10.65, 5.09, 14.68], [3.43, 2.86, 5.93], [1.48, 0.24, 11.82], [9.49, 10.27, 8.98], [2.61, 9.29, 11.56], [13.31, 11.2, 2.09], [6.47, 13.6, 0.02], [1.95, 6.31, 8.76], [13.44, 2.82, 11.65], [2.66, 12.13, 1.31], [6.61, 5.56, 14.79], [12.76, 13.93, 12.72], [6.23, 2.05, 11.11], [9.57, 3.67, 5.71], [5.94, 9.54, 6.57], [10.23, 6.76, 6.95], [12.67, 2.11, 3.89], [2.41, 13.49, 8.08], [7.92, 6.66, 3.25], [5.03, 12.95, 11.17], [1.9, 4.15, 2.62]], "Se": [[10.5, 8.75, 10.98], [0.24, 13.75, 13.97], [11.32, 9.19, 6.88], [4.4, 11.54, 5.49], [4.17, 10.1, 1.99], [10.08, 2.24, 3.55], [13.12, 14.85, 2.52], [7.99, 0.76, 0.72], [12.06, 1.52, 13.5], [13.11, 10.6, 12.77], [0.42, 4.21, 9.03], [13.75, 9.4, 3.97], [11.57, 9.42, 1.06], [1.31, 12.4, 3.6], [4.39, 4.22, 3.89], [12.16, 5.56, 12.61], [14.14, 0.53, 10.41], [8.23, 11.74, 1.19], [4.28, 7.72, 5.51], [11.27, 11.93, 3.85], [4.12, 9.29, 9.46], [11.81, 5.95, 8.87], [7.26, 9.93, 11.73], [7.71, 9.35, 4.64], [5.67, 7.01, 2.0], [2.08, 12.59, 10.52], [7.96, 4.22, 1.78], [3.61, 0.38, 5.16], [1.31, 6.73, 3.32], [7.9, 8.13, 8.52], [1.12, 7.15, 11.05], [7.33, 5.17, 5.32], [2.11, 1.12, 1.72], [10.76, 14.09, 6.97], [7.76, 1.92, 6.71], [4.89, 13.83, 2.2], [4.3, 11.57, 13.45], [1.03, 3.41, 5.01], [11.4, 12.89, 14.77]], "Te": [[12.76, 7.11, 1.38], [10.05, 12.76, 10.92], [4.58, 0.41, 12.91], [5.2, 0.47, 8.9], [1.96, 7.47, 0.96], [8.69, 5.73, 11.19], [7.8, 14.01, 11.99], [0.78, 9.93, 0.36], [5.37, 5.13, 8.55], [1.06, 3.02, 13.09], [12.88, 11.68, 9.35], [13.68, 3.89, 1.92], [7.98, 4.05, 9.03], [4.28, 7.55, 13.15], [7.17, 12.27, 8.08], [14.71, 14.05, 7.0], [1.36, 10.16, 7.29], [4.2, 4.05, 10.85], [11.62, 5.94, 4.61], [8.68, 3.62, 12.99], [4.5, 3.31, 0.12], [10.77, 2.36, 9.58], [9.0, 7.34, 14.61], [7.62, 14.06, 4.46], [12.27, 2.29, 7.22], [14.28, 6.47, 14.07], [0.19, 7.61, 6.91], [2.56, 1.36, 9.05]]}}, "density": {"method": "The volume that VASP's r²SCAN+rVV10 gave after the learned potential's quench.", "known_error": "It was about 4% under the measured density in 32 chalcogenide glasses and films.", "g_per_cm3": 5.59}, "thermal_conductivity": {"method": "Calculated by the harmonic theory of Allen and Feldman, in r²SCAN+rVV10 without spin, by our plane-wave PAW DFT code. That relaxed the cell's atoms again at its volume, to 0.003 eV/Å, and found its force constants by perturbation theory, at 300 eV and Γ. They were interpolated to 4×4×4 wavevectors, with the long-ranged forces of the Born charges. A mode's diffusivity sums its couplings to the others by the heat flux, and we gave that sum's delta function a Gaussian's standard deviation of 0.29 meV, which is four spacings of the lower half of the modes. The modes have Bose–Einstein statistics, and the structure is frozen at every temperature. Anharmonicity, the long free paths of sound waves, any electrons' heat and a film's interfaces are left out.", "known_error": "It usually reads low, and it failed its check on changes. For about 35 chalcogenide glasses and films at room temperature, it gave a median of about 0.75 of the measured value, and 0.6 to 1.15 for eight in ten. Most bulk selenides read about 0.7, as did Ge₂Sb₂Te₅, the best-measured film, while one laboratory's films and two Te-rich glasses mostly read high. It followed the changes among bulk Ge–Ga–Se glasses, but among like tellurides it did worse than assuming none. Other temperatures are unchecked, and many such glasses soften or crystallise below 600 K.", "at_300_k_w_per_m_k": 0.179, "along_x_y_and_z_at_300_k_w_per_m_k": [0.187, 0.173, 0.177], "by_temperature_w_per_m_k": {"100 K": 0.163, "150 K": 0.172, "200 K": 0.176, "250 K": 0.178, "300 K": 0.179, "400 K": 0.18, "500 K": 0.181, "600 K": 0.181}}, "notes_on_the_results": {"remarks": ["1 of the 6 melts showed Bragg peaks at first, and ended amorphous only when cooled again, faster.", "1 of the 6 melts ended with crystallites or stacked layers, and is left out."]}, "run_times": ["r²SCAN+rVV10 relaxation, perturbation theory with a field and Allen–Feldman sums in our DFT code (103 atoms): 2,628 s on 16 vCPUs (AMD EPYC)."]}